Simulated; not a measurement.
{"formula": "TaS2", "space_group": "P6_3/mmc", "property": "effective masses", "method": {"name": "HSE06 without spin–orbit coupling or phonons, as the bare bands' conductivity masses, averaged over each edge's carriers at 300 K", "program": "dft"}, "notes": ["The magnetic cell is 4 times as large as the crystal's primitive cell. That folds the bands, so the next band can be the same one, brought from another wavevector.", "The masses are averaged over any magnetic domains, with the moments held in their order, which a real crystal may have lost at 300 K.", "Holes at 300 K, from the DFT code's levels in HSE06, without spin–orbit coupling, which isn't set up here for magnets. The sums are on a k-mesh of 2,304 points, which is filled where there are carriers. HSE06's levels were found at 295 distinct points, and give a gap of 0.45 eV.", "The remaining notes are on the crystal's structure and ground state.", "The ground state's two gaps alone don't show whether spin–orbit coupling has inverted the bands.", "The magnetic orders were compared without spin–orbit coupling, which is strong on Ta, and can change which is lowest.", "r²SCAN+rVV10 can choose the wrong magnetic order, or give one to a crystal that really has none."], "caution": "Some of these results are doubtful; see the notes after them.", "structure": {"cell": {"a": 3.324, "c": 12.227}, "sites": [["Ta", "2b", 0, 0, 0.25], ["S", "4f", "1/3", "2/3", 0.1226]], "relaxed_in": "r²SCAN+rVV10", "starting_structure": "a measured one from the Crystallography Open Database"}, "values": {"electron_mass_mₑ": 2.4, "electron_mass_in_the_lightest_direction_mₑ": 1.7, "electron_mass_in_the_heaviest_direction_mₑ": 22, "electron_density_of_states_mass_mₑ": 7.4, "effective_density_of_conduction_states_at_300_K_per_cm3": 5.1e+20, "hole_mass_mₑ": 1.6, "hole_mass_in_the_lightest_direction_mₑ": 1.2, "hole_mass_in_the_heaviest_direction_mₑ": 5.8, "hole_density_of_states_mass_mₑ": 3.1, "effective_density_of_valence_states_at_300_K_per_cm3": 1.3e+20}, "ground_state": {"method": "r²SCAN+rVV10", "program": "dft", "energy_above_hull_meV_per_atom": 0, "magnetic_order": "antiferromagnetic"}, "notes_on_the_results": {"notes": ["Electrons at 300 K, from the DFT code's levels in HSE06, without spin–orbit coupling, which isn't set up here for magnets. The sums are on a k-mesh of 1,344 points, which is filled where there are carriers. HSE06's levels were found at 236 distinct points, and give a gap of 0.45 eV.", "Over all their valleys, the conductivity mass is 1.67 mₑ in the ab plane and 22.0 along c, with a harmonic mean of 2.42. The density-of-states mass is 7.45 mₑ, and so the complexity factor is 5.4, which is that mass over the conductivity mass's harmonic mean in all three directions, both unrounded, to the power 3/2. Somewhere among the calculated states within 0.1 eV of the edge and the valleys within 0.2 eV, the band meets the next of its spin.", "HSE06 can misplace one valley against another by 0.1 eV. The assured values, the least that are left with any one moved that far, though none beyond 0.2 eV is moved towards the edge, are 2.32 mₑ for the density-of-states mass and 2.7 for the complexity factor. With such a move either way, of the farther valleys too, or with none, the conductivity mass is estimated at 0.84 to 1.90 mₑ in whichever direction is then lightest, and 7.35 to 29.2 in the heaviest.", "The least direct gap is only 0.47 eV. Light masses often go nearly as that gap, and then share HSE06's error in it. Their mean at 300 K can be well above the mass at the edge itself.", "Over all their valleys, the conductivity mass is 1.20 mₑ in the ab plane and 5.85 along c, with a harmonic mean of 1.63. The density-of-states mass is 3.06 mₑ, and so the complexity factor is 2.6, which is that mass over the conductivity mass's harmonic mean in all three directions, both unrounded, to the power 3/2. Somewhere among the calculated states within 0.1 eV of the edge, the band meets the next of its spin.", "Spin–orbit coupling, which is left out, takes much of r²SCAN+rVV10's gap, so the real masses may be far from these, and even several times lighter.", "HSE06 can hold up moments and open a false gap in a compound of a 4d or 5d metal that is really a metal, as many ruthenates and molybdates are.", "The remaining notes are on the crystal's structure and ground state.", "In its magnetic order, a distortion shifts atoms by up to 0.01 Å, which is averaged out in the structure that is given.", "Calculated moments can open a gap as narrow as this crystal's in one that is really a metal, as r²SCAN's do in TaSe₂, though a real gap may also be wider."], "on_the_method": {"known_error": "We have no test on magnets or on so narrow a gap, and in our tests on 15 crystals without moments and with gaps over 1 eV, HSE06's electron masses were typically 10% from the measured ones, while holes' are less sure."}}, "run_times": {"this_property": ["HSE06 single point with band energies, 71 runs (24 atoms, 24 k-points, spin-polarised): from 3.7 min (bands at 1 k-point) to 31 min (bands at 7 k-points) on 16 vCPUs, summing to 12 h.", "PBEsol+U single point (24 atoms, 6 k-points, spin-polarised): 27 s on 4 vCPUs (Intel Xeon).", "HSE06 single point (24 atoms, 24 k-points, spin-polarised): 4.5 min on 16 vCPUs (AMD EPYC).", "Together these used 190 vCPU-hours."]}}